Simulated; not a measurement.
{"formula": "CsTeSe3", "space_group": "P2_1/c", "property": "point defect", "of": {"defect": "I on Se's site", "site": ["Se", "4e", 0.3469, 0.0059, 0.7095]}, "method": {"name": "r²SCAN+rVV10 supercell at one k-point, searched from several starting structures in PBEsol, corrected for its size, and set against HSE06's band edges", "program": "VASP 6.6.1, with our DFT code for the band edges and the permittivity, and pydefect 0.10.1 for the correction", "known_error": "Twenty donors' levels were 0.15 eV from measured ones on average, but the seven deeper than 0.1 eV were 0.4 off and the worst 1.4; formation energies were 0.5 eV off for Schottky and Frenkel pairs, nearly all in halides, and a like calculation of neutral oxygen vacancies was 0.8 eV off."}, "notes": ["Charges from +1 to −1 were calculated, in a supercell of 60 atoms whose images lie 10.1 Å apart. There, at one mean-value k-point, away from Γ, VASP relaxed 13 defect structures with PBEsol, and then, with r²SCAN+rVV10, the best at each charge that the defect held. A relaxation stops, often at its first step in the second functional, once it is predicted to gain under 4 meV more in the first or 8 meV in the second, and that gain is counted. One that runs out of steps may have up to 50 meV left. The size correction (after Kumagai and Oba) uses a static permittivity of 8 to 23 by axis. Of three sites it is on the one that is lowest at a charge of +1, by 0.10 and 0.42 eV in PBEsol. Its other charges were started only there, and on another site its levels may differ.", "I₂ is taken as no richer than at 1000 K and 1 bar, and all else is at 0 K.", "Only the nearest neighbours are listed, so longer bonds may be left out.", "The remaining notes are on the crystal's structure and ground state.", "Without spin–orbit coupling, a narrow gap in r²SCAN+rVV10 of a compound of Sb, Te, Hg or Tl can be too wide as well as too narrow."], "values": {"host_band_gap_eV": 1.3, "stable_charges": [1, -1], "transition_levels": [{"charges": "+1/-1", "above_valence_band_eV": 0.42, "below_conduction_band_eV": 0.89}], "formation_energy_with_fermi_level_at_valence_band_top_eV": {"+1": 0.88, "-1": 1.71}, "formation_energy_with_fermi_level_in_mid_gap_eV": 1.06, "growth_for_these_energies": {"favours_the_defect": "most", "chemical_potentials_from_elements_at_0_K_eV": {"I": -1.06, "Se": -0.1}, "in_equilibrium_with": ["I₂ gas at 1000 K and 1 bar", "elemental Te", "solid CsI from the Materials Project"]}}, "structure": {"cell": {"a": 7.44, "b": 6.756, "c": 13.426, "beta": 95.66}, "sites": [["Cs", "4e", 0.1384, 0.1104, 0.3568], ["Te", "4e", 0.3762, 0.5663, 0.6246], ["Se", "4e", 0.1151, 0.5975, 0.4678], ["Se", "4e", 0.3469, 0.0059, 0.7095], ["Se", "4e", 0.4528, 0.1982, 0.5798]], "relaxed_in": "r²SCAN+rVV10", "starting_structure": "a calculated one from the Materials Project"}, "ground_state": {"method": "r²SCAN+rVV10", "program": "our DFT code", "energy_above_hull_meV_per_atom": 0, "magnetic_order": "none"}, "notes_on_the_results": {"notes": ["Aligned by the mean electrostatic potential, HSE06's valence-band top lies 0.18 eV below r²SCAN+rVV10's, and its conduction-band bottom 0.24 eV above r²SCAN+rVV10's, whose gap is 0.89 eV with the supercell's settings. These values leave out spin–orbit coupling, which narrows the ground state's gap by 0.02 eV. Unless it is said below, a deep level stays put while those edges move, so its depth changes by that edge's shift.", "The level (+1/−1) takes more than one electron at once (negative U), and there the charge 0 lies 0.11 eV higher with its hole self-trapped (and its self-interaction taken out).", "At a charge of +1, it has 1 Se at 2.94 Å and 2 Te at 3.34 Å, where Se had 1 Se at 2.37 Å and 2 Te at 2.91 to 3.20 Å, and lies 0.3 Å off the site, and one Se atom has moved 0.8 Å away from the defect's site. At a charge of −1, it has 2 Te at 3.25 to 3.29 Å, 3 Se at 3.41 to 3.86 Å and 2 Cs at 3.50 to 3.64 Å, where Se had 2 Se at 2.37 to 3.70 Å, 2 Te at 2.91 to 3.20 Å and 1 Cs at 3.69 Å, and lies 0.7 Å off the site, and one Se atom has moved 0.7 Å off its site.", "The following capture's numbers are only for information, and aren't settled, since one of its two states is never stable. At a charge of 0 the defect can capture an electron from the conduction-band bottom, which frees 1.00 eV. The atoms then move, by 9.9 amu^½ Å in mass-weighted distance, and give 0.58 eV to phonons, so the emission peaks at 0.42 eV. Of that relaxation, 0.09 eV is the correction for the cell's size, mostly for the ions' polarisation beyond it. The motion and its forces are only those within the cell. By the forces that set off that motion, the phonons' mean energy is 10 meV, and so the Huang–Rhys factor is 57. That makes the band 0.18 eV wide at half its height in the cold, and 0.41 eV at 300 K. The two states' parabolas cross 0.08 eV up, which is the classical barrier to capture without light. Any error in HSE06's gap passes into these energies. This capture is at the level (0/−1), 0.30 eV above the valence-band top and 1.00 eV below the conduction-band bottom. That isn't among the levels above, since the state at a charge of 0 misses being stable by 0.11 eV where it comes nearest. In that state the hole traps itself. 43% of its orbital is on one Se, with 16% on one Te and 12% on one I nearby. The Se's bond to Te, of 2.56 Å, shortens by 0.02 Å, its bond to Se, of 2.59 Å, lengthens by 0.60 Å, and its 2 bonds to Cs, of 3.49 to 3.83 Å, change by between −0.22 and +0.17 Å. The Se moves 0.43 Å relative to those neighbours. A bond breaks between two Se, which part from 2.59 to 3.20 Å.", "With the Fermi level at the valence-band top, the formation energy is 1.41 eV at a charge of 0. By these runs that charge is never stable."]}, "run_times": {"this_property": ["Our DFT code, r²SCAN single point (20 atoms, 18 k-points): 13 s on 4 vCPUs (Intel Xeon 6975P-C).", "Our DFT code, r²SCAN single point (20 atoms, 60 k-points): 12 s on 16 vCPUs (AMD EPYC).", "Our DFT code, r²SCAN single point with band energies, 4 runs (20 atoms): from 16 s (18 k-points, bands at 10 k-points) to 97 s (18 k-points, bands at 26 k-points) on 4 vCPUs, summing to 4.0 min.", "Our DFT code, HSE06 single point with band energies (20 atoms, 24 k-points, bands at 3 k-points): 6.1 min on 32 vCPUs (Intel Xeon).", "Our DFT code, r²SCAN DFPT Γ-point phonons, permittivity and Born charges with their ground state (20 atoms, 36 k-points, further k-points of its own for the field's response): 4.0 min on 16 vCPUs (AMD EPYC).", "pydefect, finite-size charge corrections, 39 runs: 2 to 6 s each on 4 vCPUs (AMD EPYC), summing to 2.5 min.", "Its runs, timed or not, include those on the perfect crystal, and any on an element, but not those behind its hull of competing phases."]}}